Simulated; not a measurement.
{"formula": "ScAlCO", "space_group": "P6_3mc", "property": "point defect", "of": {"defect": "Mg on Al's site"}, "method": {"name": "HSE06 supercell at one k-point, with the atoms held where r²SCAN left them after a search in PBEsol, and corrected for its size", "program": "VASP 6.6.1, with our DFT code for the band gap and the permittivities, and pydefect 0.10.1 for the correction", "known_error": "Only two deep acceptors' levels were checked, which were 0.06 and 0.13 eV deeper than measured; it binds localised holes less deeply than our study in r²SCAN, by up to 2 eV in the widest gaps."}, "notes": ["Charges from +1 to −1 were calculated, in a supercell of 72 atoms whose images lie 9.7 Å apart. There, at one mean-value k-point, away from Γ, VASP relaxed eight defect structures with PBEsol, and then, with r²SCAN, the best at each charge that the defect held. A relaxation stops, often at its first step in the second functional, once it is predicted to gain under 4 meV more in the first or 8 meV in the second, and that gain is counted. One that runs out of steps may have up to 50 meV left. The size correction (after Kumagai and Oba) uses a static permittivity of 13 to 22 by axis.", "Only the nearest neighbours are listed, so longer bonds may be left out.", "The remaining notes are on the crystal's structure and ground state.", "The gap in r²SCAN is typically 20 to 30% too narrow, by our tests."], "caution": "Some of these results are doubtful; see the notes after them.", "values": {"host_band_gap_eV": 2.17, "stable_charges": [0, -1], "further_charges_may_be_stable": true, "transition_levels": [{"charges": "0/-1", "above_valence_band_eV": 0.18, "below_conduction_band_eV": 1.99}]}, "structure": {"cell": {"a": 3.245, "c": 10.177}, "sites": [["Sc", "2b", "1/3", "2/3", 0], ["Al", "2a", 0, 0, 0.2167], ["C", "2b", "1/3", "2/3", 0.6381], ["O", "2a", 0, 0, 0.3932]], "relaxed_in": "r²SCAN", "starting_structure": "a calculated one from the Materials Project"}, "ground_state": {"method": "r²SCAN", "program": "our DFT code", "energy_above_hull_meV_per_atom": 0, "magnetic_order": "none"}, "notes_on_the_results": {"notes": ["VASP then ran HSE06 on three of the defect's structures and on the perfect cell, with the atoms held. Those are the states that were stable in r²SCAN or might become so, and the hybrid hasn't tested any other charge. The valence-band top is the perfect cell's highest level, moved by r²SCAN's step from its k-point to the true top, and the gap of 2.2 eV is HSE06's by our DFT code.", "As the Fermi level rises through the gap, the defect's charge goes from 0 to −1. (0/−1) lies 0.18 eV above the valence-band top and 1.99 eV below the conduction-band bottom. No positive state was found to be stable in the gap (but no starting structure put a second hole into the first one's distortion).", "Counting from the valence-band top, the study from r²SCAN's energies, in the same gap, has (0/−1) at 0.29 eV. That study's energy at a charge of 0 isn't plain r²SCAN's, whose self-interaction tends to spread a carrier. The trapped hole's energy is taken from its orbital, as calculated in the same structure without that carrier.", "At a charge of −1, it has 1 O at 1.89 Å and 3 C at 2.17 Å, where Al had 1 O at 1.80 Å and 3 C at 2.04 Å. At a charge of 0, with one unpaired electron and 36% of the atoms' spin on one C, it has 1 O at 1.85 Å and 3 C at 2.15 to 2.25 Å, where Al had 1 O at 1.80 Å and 3 C at 2.04 Å.", "At a charge of 0, HSE06 leaves a force of 1.4 eV/Å, net of any in the perfect cell, on an atom, so that state might gain up to some tenths of an eV by relaxing.", "These further numbers aren't settled. Another state at a charge of 0 isn't counted, since a carrier has a wide orbital, which in so small a cell gains too much by exchange with itself. If it is counted, then by HSE06's own states, at 0 and −1, (0/−1) lies 0.33 eV above the valence-band top. The energy of so spread a hole depends on the cell. At its one k-point, the perfect crystal's highest filled level lies 0.23 eV below the valence-band top, and the hole gains up to 0.16 eV by exchange with itself."]}, "run_times": {"this_property": ["Our DFT code, r²SCAN single point (8 atoms, 147 k-points): 4 s on 4 vCPUs (Intel Xeon 6975P-C).", "Our DFT code, HSE06 single point with band energies (8 atoms, 147 k-points, bands at 2 k-points): 23 s on 16 vCPUs (AMD EPYC).", "Our DFT code, r²SCAN single point with band energies (8 atoms, 243 k-points, bands at 4 k-points): 5 s on 4 vCPUs (AMD EPYC).", "Our DFT code, r²SCAN DFPT Γ-point phonons, permittivity and Born charges with their ground state (8 atoms, 243 k-points, 576-point k-mesh for the density and further k-points of its own for the field's response): 21 s on 16 vCPUs (AMD EPYC).", "pydefect, finite-size charge corrections, 12 runs: 2 to 4 s each on 4 vCPUs (AMD EPYC), summing to 35 s.", "Its runs, timed or not, include those on the perfect crystal, and the semilocal search for the defect's structures."]}}